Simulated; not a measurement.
{"formula": "Sr3Pd6Sb5", "space_group": "Pmmn", "property": "Mössbauer parameters", "of": {"nucleus": "121Sb"}, "method": {"name": "r²SCAN", "program": "dft", "known_error": "In our tests its isomer shifts missed 16 measured ones by 0.5 mm/s on average, and its quadrupole couplings missed 83 measured ones of various elements, three of them Sb's, by 10% in the median."}, "notes": ["The parameters are for atoms at rest. Velocities are for the γ ray of 37.13 keV. The coupling is eQVzz, for the ground level's tabulated quadrupole moment Q of −543 mb (Stone, IAEA, INDC(NDS)-0833, 2021). A site's number counts its element's sites in the structure's order.", "The isomer shift is against InSb, from the density at the nucleus by a straight line that is fitted to the measured shifts of 16 sites. In our tests that line put InSb itself at +0.47 mm/s, and not at zero. How well it ranks similar crystals hasn't been tested.", "Spin–orbit coupling is left out, which can move the gradients at and beside Sb. In our tests it moved some heavy elements' by next to nothing, and Bi's in Bi₂Se₃ by over half."], "caution": "Some of these results are doubtful; see the notes after them.", "structure": {"origin_choice": 2, "cell": {"a": 4.484, "b": 13.63, "c": 10.59}, "sites": [["Sr", "2a", 0.25, 0.25, 0.2472], ["Sr", "4e", 0.25, 0.5838, 0.252], ["Pd", "2b", 0.25, 0.75, -0.007], ["Pd", "2b", 0.25, 0.75, 0.4964], ["Pd", "4e", 0.25, 0.0843, 1.0016], ["Pd", "4e", 0.25, 0.5632, 0.6077], ["Sb", "2a", 0.25, 0.25, 0.8671], ["Sb", "4e", 0.25, 0.1251, 0.5169], ["Sb", "4e", 0.25, 0.5796, 0.8617]], "relaxed_in": "r²SCAN", "starting_structure": "a calculated one from the Alexandria database"}, "values": {"sites": {"Sb1": {"isomer_shift_mm_per_s": 0.39, "quadrupole_coupling_mm_per_s": -5.3, "Vzz_1e21_V_per_m2": 12.1, "asymmetry": 0.13, "Vzz_axis": "along c"}, "Sb2": {"isomer_shift_mm_per_s": 0.62, "quadrupole_coupling_mm_per_s": -7.9, "Vzz_1e21_V_per_m2": 18.0, "asymmetry": 0.66, "Vzz_axis": "at 67° to its shortest bond (to Pd)"}, "Sb3": {"isomer_shift_mm_per_s": 1.16, "quadrupole_coupling_mm_per_s": -2.98, "Vzz_1e21_V_per_m2": 6.79, "asymmetry": 0.16, "Vzz_axis": "towards a neighbouring Pd"}}, "mean_isomer_shift_mm_per_s": 0.79}, "ground_state": {"method": "r²SCAN", "program": "dft", "energy_above_hull_meV_per_atom": 10, "magnetic_order": "none"}, "notes_on_the_results": {"notes": ["At Sb3, a coarser mesh of k-points changes the quadrupole coupling by 0.29 mm/s.", "By Löwdin's projections, Sb1's valence shell holds 1.54 s and 3.53 p electrons, of which the p orbital along the axis of Vzz holds 1.09 electrons, and the two across it 1.22 each on average; Sb2's valence shell holds 1.55 s and 3.52 p electrons, of which the p orbital along the axis of Vzz holds 1.04 electrons, and the two across it 1.24 each on average; Sb3's valence shell holds 1.50 s and 3.53 p electrons, of which the p orbital along the axis of Vzz holds 1.12 electrons, and the two across it 1.20 each on average. These counts move charge from anions to cations, so they compare only between sites with like neighbours, and to about 0.03 electron. In our tests an imbalance of under 0.2 electron followed the gradient poorly. In a few test crystals an s electron was worth about −19 mm/s of shift, and a p electron +1."]}, "run_times": {"this_property": ["r²SCAN single point with electric field gradients, 2 runs (28 atoms): 44 s (84 k-points) and 59 s (162 k-points) on 16 vCPUs (Intel Xeon).", "r²SCAN single point (28 atoms, 144 k-points): 86 s on 16 vCPUs (Intel Xeon).", "Together these used 50 vCPU-minutes."]}}